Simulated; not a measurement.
{"formula": "Cd2InPaO6", "space_group": "R3", "property": "band gap", "method": {"name": "HSE06, without phonons or spin–orbit coupling, but for the values that name the coupling", "program": "dft", "known_error": "In our three tests on gaps that end in an empty f level, HSE06 without spin–orbit coupling lay 0 to 1.1 eV above the measured optical gap."}, "notes": ["The change that spin–orbit coupling makes to the gap is from HSE06 made self-consistent with it.", "Coordinates of k are in the reciprocal axes of the conventional cell.", "The remaining notes are on the crystal's structure and ground state.", "Few compounds of Pa have been made, so a missing competing phase is likelier than usual."], "values": {"band_gap_eV": 3.54, "gap_type": "indirect", "valence_top_at": "zone-boundary point k = (0.5, 0, 0.5)", "conduction_bottom_at": "Γ", "least_direct_gap_eV": 3.84, "least_direct_gap_at": "Γ", "band_gap_with_spin_orbit_eV": 3.42, "least_direct_gap_with_spin_orbit_eV": 3.82}, "structure": {"cell": {"a": 5.678, "c": 14.945}, "sites": [["Cd", "3a", 0, 0, 0], ["Cd", "3a", 0, 0, 0.4992], ["In", "3a", 0, 0, 0.7191], ["Pa", "3a", 0, 0, 0.2185], ["O", "9b", 0.051, 0.6977, 0.2912], ["O", "9b", 0.0525, 0.3516, 0.7909]], "relaxed_in": "r²SCAN", "starting_structure": "a calculated one from the Alexandria database"}, "ground_state": {"method": "r²SCAN", "program": "dft", "energy_above_hull_meV_per_atom": 52, "band_gap_eV": 2.57, "band_gap_with_spin_orbit_eV": 2.46, "magnetic_order": "none"}, "run_times": {"this_property": ["HSE06 single point (10 atoms, 4×4×4 k-mesh): 34 s on 16 vCPUs (Intel Xeon).", "HSE06 single point with band energies (10 atoms, 3×3×3 k-mesh, bands at 2 k-points): 28 s on 16 vCPUs (Intel Xeon).", "HSE06+SOC single point with band energies (10 atoms, 3×3×3 k-mesh, bands at 2 k-points): 1.8 min on 16 vCPUs (Intel Xeon).", "Together these used 46 vCPU-minutes."]}}